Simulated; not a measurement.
{"formula": "Cs5LiFe2F12", "space_group": "R-3m", "property": "Bader charges", "method": {"name": "r²SCAN+U (U = 2.5 eV on Fe), with Bader's analysis of the density", "program": "our DFT code", "known_error": "In our tests on over 100 crystals, our DFT code's and VASP's mean charges of an element differed by 0.01 e in the median, and by about 0.3 e at most, in perchlorates, where our DFT code's match a calculation with all the electrons."}, "notes": ["A Bader charge is not an oxidation state: in a salt it's usually smaller, and in an alloy it also counts how the atoms share the space.", "Our own script averages the atoms' charges, and gives any maximum of the density on a bond between two like atoms of a non-metal or metalloid to those atoms.", "The remaining notes are on the crystal's structure and ground state.", "In our tests on five chlorides and bromides, the gap in r²SCAN with a U was up to 1.5 eV too narrow. We have tested no fluoride, whose gap may be several eV too narrow.", "r²SCAN+U can choose the wrong magnetic order, or give one to a crystal that really has none."], "caution": "The crystal's structure or ground state is in some doubt; see the notes after the results.", "structure": {"cell": {"a": 6.322, "c": 34.301}, "sites": [["Cs", "3a", 0, 0, 0], ["Cs", "6c", 0, 0, 0.135], ["Cs", "6c", 0, 0, 0.268], ["Li", "3b", 0, 0, 0.5], ["Fe", "6c", 0, 0, 0.4237], ["F", "18h", 0.1386, 0.8614, 0.4609], ["F", "18h", 0.1476, 0.8524, 0.6062]], "relaxed_in": "r²SCAN+U (U = 2.5 eV on Fe)", "starting_structure": "a calculated one from the Open Quantum Materials Database"}, "values": {"mean_charges_e": {"Cs": 0.93, "Li": 0.91, "Fe": 2.11, "F": -0.81}, "mean_basin_volumes_Å3": {"Cs": 34.7, "Li": 2.9, "Fe": 7.2, "F": 15.8}}, "ground_state": {"method": "r²SCAN+U", "program": "our DFT code", "energy_above_hull_meV_per_atom": 0, "magnetic_order": "antiferromagnetic", "kind_of_order_is_decided_in_this_method": false}, "notes_on_the_results": {"notes": ["The basins leave out 4% of the cell, where the density is under 0.001 electrons per bohr³.", "The remaining notes are on the crystal's structure and ground state.", "The crystal's relaxation moved far from the starting structure.", "The magnetic order is undecided, since the lowest states are too close to rank with confidence.", "The gap depends on the order: in r²SCAN+U and on the same k-points, another state, with a net moment of 10.0 μB per formula unit, has a gap that is 0.10 eV narrower."]}, "run_times": {"this_property": ["Our DFT code, r²SCAN+U single point with Bader charges (20 atoms, 108 k-points, spin-polarised): 44 s on 16 vCPUs (Intel Xeon)."]}}